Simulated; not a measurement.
{"material": "amorphous Sb₁₉Ge₁₂Se₆₉", "nominal_atomic_percent": {"Ge": 12.0, "Sb": 19.0, "Se": 69.0}, "how_its_cells_were_made": "A learned potential (a NEP) cooled 6 melts of about 100 atoms (starting temperature 1200 K) at 0.7 K/ps, under 0.3 GPa, and another, PET-MAD, annealed them. VASP, in r²SCAN+rVV10 without spin, then relaxed each glass's atoms and volume at 0 K. The melts were cooled under a load, which was chosen to bring six trial glasses near their measured densities. So fast a quench leaves more disorder than a real glass has, and the composition may really crystallise or unmix.", "cells": 6, "density": {"method": "The volume that VASP's r²SCAN+rVV10 gave after the learned potential's quench.", "known_error": "It was about 4% under the measured density in 32 chalcogenide glasses and films.", "g_per_cm3": 4.73}, "thermal_conductivity": {"method": "Calculated by the harmonic theory of Allen and Feldman, in r²SCAN+rVV10 without spin, by our plane-wave PAW DFT code. That relaxed each cell's atoms again at its volume, to 0.003 eV/Å, and found its force constants by perturbation theory, at 300 eV and Γ. They were interpolated to 4×4×4 wavevectors, with the long-ranged forces of the Born charges. Those forces are left out in cells 3, 4 and 6, where the filled and empty levels at that k-point, which may be a defect's, lie within 0.5 eV, and the levels there are smeared by 0.05 eV. A mode's diffusivity sums its couplings to the others by the heat flux, and we gave that sum's delta function a Gaussian's standard deviation of 0.35 to 0.37 meV, which is four spacings of the lower half of the modes. The modes have Bose–Einstein statistics, and the structure is frozen at every temperature. Anharmonicity, the long free paths of sound waves, any electrons' heat and a film's interfaces are left out.", "known_error": "It usually reads low, and it failed its check on changes. For about 35 chalcogenide glasses and films at room temperature, it gave a median of about 0.75 of the measured value, and 0.6 to 1.15 for eight in ten. Most bulk selenides read about 0.7, as did Ge₂Sb₂Te₅, the best-measured film, while one laboratory's films and two Te-rich glasses mostly read high. It followed the changes among bulk Ge–Ga–Se glasses, but among like tellurides it did worse than assuming none. Other temperatures are unchecked, and many such glasses soften or crystallise below 600 K.", "numerical_tests": "In tests on about ten chalcogenide cells, another k-point moved the value at 300 K by up to 4%, and the recommended 500 eV by about 1% at most. Leaving out the Born charges' forces lowered it by 2 to 6%. VASP's force constants, with our own sum, gave 7% more in one cell. Twice the atoms moved GeSe₂'s by −1 ± 3%.", "cautions": ["Some of these results are doubtful; see the notes after them."], "at_300_k_w_per_m_k": 0.145, "its_standard_error_over_the_cells": 0.004, "by_cell_at_300_k_w_per_m_k": {"1": 0.14, "2": 0.154, "3": 0.157, "4": 0.138, "5": 0.134, "6": 0.149}, "thermal_diffusivity_at_300_k_mm2_per_s": 0.111, "by_temperature_w_per_m_k": {"100 K": 0.133, "150 K": 0.14, "200 K": 0.143, "250 K": 0.145, "300 K": 0.145, "400 K": 0.146, "500 K": 0.147, "600 K": 0.147}, "notes_on_the_results": {"cautions": ["In cell 3, some interpolated modes away from Γ are imaginary, and are left out."]}}, "minimum_thermal_conductivity": {"method": "Cahill and Pohl's formula, for comparison, with the speeds of sound from Voigt's averages of VASP's r²SCAN+rVV10 elastic constants. For those a learned potential proposed how the ions follow a strain.", "known_error": "It reads high. For about 35 chalcogenides, the value at 300 K was a median 1.3 times the measured one, and 1.1 to 2.1 for eight in ten. Such cells' Young's moduli average about 14% under the measured ones, so the speeds are probably a little low.", "longitudinal_and_transverse_speeds_km_per_s": [2.25, 1.23], "at_300_k_w_per_m_k": 0.27, "at_high_temperature_w_per_m_k": 0.27}, "thermodynamics": {"method": "Our harmonic sums over the same r²SCAN+rVV10 modes of our DFT code, at constant volume.", "known_error": "They weren't checked against measurements. They leave out anharmonicity, expansion, the glass transition and the configurational entropy.", "heat_capacity_j_per_g_k": {"100 K": 0.209, "150 K": 0.245, "200 K": 0.262, "250 K": 0.271, "300 K": 0.276, "400 K": 0.281, "500 K": 0.284, "600 K": 0.285}, "vibrational_entropy_at_300_k_j_per_k_and_mole_of_atoms": 42.9, "zero_point_energy_mev_per_atom": 24.8}, "vibrations": {"method": "Our sums over the same harmonic r²SCAN+rVV10 modes and Allen–Feldman diffusivities of our DFT code, with the cells pooled. A participation ratio is 1 where all atoms share a mode's energy equally.", "known_error": "They weren't checked against measurements. In four cells of various glasses, VASP's wavenumbers agreed within about 5 cm⁻¹ (root mean square). So small a cell describes the lowest band poorly, and overstates a localised mode's participation ratio.", "columns": ["per cent of the modes", "their mean diffusivity in mm²/s", "per cent of the conductivity at 300 K", "their mean participation ratio at Γ", "per cent of the infrared intensity at Γ, by the Born charges of cells 1, 2 and 5"], "by_wavenumber_per_cm": {"0 to 20": [2.8, 0.437, 11.5, 0.38, 0.2], "20 to 40": [9.3, 0.282, 24.6, 0.48, 1.4], "40 to 60": [11.6, 0.201, 21.7, 0.47, 3.1], "60 to 80": [11.8, 0.146, 16.0, 0.45, 3.8], "80 to 100": [10.7, 0.105, 10.5, 0.41, 5.5], "100 to 120": [8.4, 0.074, 5.7, 0.34, 5.8], "120 to 140": [5.0, 0.04, 1.8, 0.21, 4.1], "140 to 160": [2.3, 0.022, 0.5, 0.08, 3.4], "160 to 180": [3.7, 0.038, 1.2, 0.12, 14.5], "180 to 200": [8.1, 0.038, 2.7, 0.19, 16.7], "200 to 220": [7.6, 0.029, 1.9, 0.17, 9.0], "220 to 240": [3.7, 0.011, 0.3, 0.08, 3.5], "240 to 260": [3.6, 0.012, 0.4, 0.07, 8.3], "260 to 280": [4.9, 0.016, 0.7, 0.09, 7.2], "280 to 300": [4.6, 0.013, 0.5, 0.07, 9.1], "300 to 320": [1.7, 0.008, 0.1, 0.05, 4.2], "320 to 340": [0.1, 0.0, 0.0, 0.03, 0.0]}}, "dielectric_response": {"method": "Perturbation theory in r²SCAN+rVV10 by our DFT code, on one shifted k-point, with the ions' part from the harmonic modes at Γ. One soft mode can dominate that part in a cell, so these are medians over cells 1, 2 and 5.", "known_error": "These weren't checked against measurements, and defect levels in a quenched cell's gap can inflate them. In 99 chalcogenide cells the electronic constant was a median 6% above that of a method in VASP, and the static one 9%. In cells 1, 2 and 5, the program warned that the k-points may be too few for this response.", "electronic_dielectric_constant": 8.44, "static_dielectric_constant": 16.0, "mean_born_charges_e": {"Ge": 2.56, "Sb": 2.97, "Se": -1.26}}, "run_times": ["r²SCAN+rVV10 relaxation, perturbation theory with a field and Allen–Feldman sums in our DFT code, 3 runs (97 to 103 atoms): 929 to 1,438 s each on 16 vCPUs (AMD EPYC).", "r²SCAN+rVV10 relaxation, perturbation theory and Allen–Feldman sums in our DFT code, 3 runs (97 to 103 atoms): 1,105 to 1,269 s each on 16 vCPUs (AMD EPYC)."]}